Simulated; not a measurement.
{"formula": "Ga(SO4)F", "space_group": "P-1", "property": "elastic stiffness", "method": {"name": "r²SCAN, from the stresses under strains of about 1% with the atoms relaxed, at 0 K", "program": "dft", "known_error": "In our tests of r²SCAN on semiconductors and insulators without moments, the bulk modulus was typically 6% from the measured one (167 crystals), and the shear modulus 4%, mostly too high (57)."}, "notes": ["The constants are the independent ones, in Voigt's notation, with x along a and y in the plane of a and b.", "The first three moduli are a polycrystal's, as Hill's means of Reuss's and Voigt's bounds, and they give the sound speeds and the Debye temperature. The hydrostatic bulk modulus is a single crystal's, in the limit of zero pressure. The minimum conductivity is Cahill's estimate of what vibrations alone would carry in the same solid fully disordered, at high temperature, and isn't the crystal's.", "An elastically stable crystal can still have unstable vibrations.", "The remaining notes are on the crystal's structure and ground state.", "The gap in r²SCAN is typically 20 to 30% too narrow, by our tests."], "caution": "Some of these results are doubtful; see the notes after them.", "values": {"bulk_modulus_GPa": 68.0, "shear_modulus_GPa": 39.5, "young_modulus_GPa": 99.4, "poisson_ratio": 0.26, "elastically_stable": true, "elastic_constants_GPa": {"C11": 154, "C12": 27.0, "C13": 48.7, "C22": 128, "C23": 36.0, "C33": 163, "C44": 51.2, "C55": 60.6, "C66": 21.1, "C14": -3.4, "C15": -13.7, "C16": -27.5, "C24": -3.0, "C25": -9.1, "C26": 2.1, "C34": -15.0, "C35": 1.3, "C36": -10.6, "C45": -15.3, "C46": -11.3, "C56": 8.6}, "density_g_per_cm3": 3.83, "hydrostatic_bulk_modulus_GPa": 61.7, "bulk_modulus_bounds_GPa": [61.7, 74.3], "shear_modulus_bounds_GPa": [30.3, 48.8], "universal_anisotropy_index": 3.3, "bulk_over_shear_modulus": 1.72, "young_moduli_along_x_y_z_GPa": [102, 112, 135], "linear_compressibilities_along_x_y_z_per_TPa": [6.71, 5.27, 4.24], "longitudinal_sound_speed_km_per_s": 5.62, "transverse_sound_speed_km_per_s": 3.21, "mean_sound_speed_km_per_s": 3.57, "debye_temperature_K": 472, "minimum_lattice_thermal_conductivity_W_per_m_K": 1.3}, "structure": {"cell": {"a": 5.101, "b": 5.053, "c": 7.24, "alpha": 67.61, "beta": 68.44, "gamma": 83.83}, "sites": [["Ga", "1a", 0, 0, 0], ["Ga", "1g", 0, 0.5, 0.5], ["S", "2i", 0.3595, 0.0698, 0.2616], ["O", "2i", 0.2403, 0.2016, 0.4229], ["O", "2i", 0.2159, 0.1703, 0.1045], ["O", "2i", 0.3392, 0.8433, 0.8468], ["O", "2i", 0.3325, 0.7541, 0.369], ["F", "2i", 0.0627, 0.351, 0.7628]], "relaxed_in": "r²SCAN", "starting_structure": "a calculated one from the Open Quantum Materials Database"}, "ground_state": {"method": "r²SCAN", "program": "dft", "energy_above_hull_meV_per_atom": 0, "magnetic_order": "none"}, "notes_on_the_results": {"notes": ["The crystal is so anisotropic that its polycrystal's shear modulus, and what follows from that, is only a rough guide."]}, "run_times": {"this_property": ["r²SCAN relaxation in a fixed cell for the elastic constants, 13 runs (14 atoms, 120 k-points): from 11 s (4 steps) to 17 s (6 steps) on 16 vCPUs (AMD EPYC), summing to 3.2 min."]}}